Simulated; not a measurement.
{"formula": "Ba3Cu2O5", "space_group": "Immm", "property": "orbital make-up of the electronic states", "method": {"name": "r²SCAN, with Löwdin's projections of the states", "program": "our DFT code", "known_error": "In our tests on 61 crystals, our DFT code and VASP agreed within 0.05 eV on a centre and 1 point on a share nine times in ten, but another choice of orbitals often changes a share by 10 to 60% of itself, and typically moves a centre by 0.1 eV, or by 0.3 for an early metal's d and 0.7 for a metal's p."}, "notes": ["Our DFT code projects the states on free atoms' orbitals, made orthogonal by Löwdin's method, and our own script averages over energy, so counts and shares are approximate.", "A shell's centre is the mean energy of the middle 80% of its filled states, over all its element's atoms, and its marks are the means around their 10% and 90% points. Its count includes its share of the bonds, so a formally empty shell has one too.", "What a shell has below the lowest energy that is counted, as in the 2s bands of N, O and F, is left out, so its count can be short.", "Energies are from the valence-band top, and states are counted down to −12 eV, or −17 for Ba 5p. A shell may have gaps between its marks, so its centre is a mean and needn't be a level. Weight in a distant band can pull a mark far out, and the centre too.", "The shares of the highest filled and the lowest empty state are means over any states that are degenerate with them. Those within 0.3 eV can differ, since a flatter band nearby can outweigh that state.", "The rest of the states lies in shells that aren't named, such as most elements' outer s, or in no orbital, as between the atoms. Most metals' empty p shells aren't projected on, so their neighbours' counts and shares take in part of that weight.", "The empty d shell of Ba is projected on for the shares, and not for the counts.", "The d shell of Ba is wide enough to take in part of the neighbours' states, so its weight in the filled states can be too high.", "These states are calculated without spin–orbit coupling, which would split Ba 5p.", "The remaining notes are on the crystal's structure and ground state.", "r²SCAN can choose the wrong magnetic order, or give one to a crystal that really has none."], "caution": "The crystal's structure or ground state is in some doubt; see the notes after the results.", "values": {"filled_shells": {"Ba 5p": {"electrons_per_atom": 5.8, "centre_eV": -11.37, "lower_mark_eV": -11.9, "upper_mark_eV": -10.1}, "Cu 3d": {"electrons_per_atom": 9.3, "centre_eV": -2.76, "lower_mark_eV": -4.3, "upper_mark_eV": -1.0}, "O 2p": {"electrons_per_atom": 5.3, "centre_eV": -2.3, "lower_mark_eV": -4.7, "upper_mark_eV": -0.8}}, "shares_within_0.3_eV_of_the_valence_band_top_percent": {"O 2p": 60, "Cu 3d": 32, "Ba 5d": 2, "the rest": 6}, "shares_within_0.3_eV_of_the_conduction_band_bottom_percent": {"Cu 3d": 50, "O 2p": 38, "Ba 5d": 2, "the rest": 9}, "shares_of_the_highest_filled_state_percent": {"O 2p": 64, "Cu 3d": 29, "Ba 5d": 1, "the rest": 5}, "shares_of_the_lowest_empty_state_percent": {"Cu 3d": 51, "O 2p": 35, "Ba 5d": 3, "the rest": 11}}, "structure": {"cell": {"a": 3.806, "b": 4.063, "c": 21.002}, "sites": [["Ba", "2a", 0, 0, 0], ["Ba", "4i", 0, 0, 0.1845], ["Cu", "4i", 0, 0, 0.4065], ["O", "2c", 0.5, 0.5, 0], ["O", "4i", 0, 0, 0.3147], ["O", "4j", 0.5, 0, 0.095]], "relaxed_in": "r²SCAN", "starting_structure": "a calculated one, made by putting other elements into a structure from the Materials Project or the Crystallography Open Database and relaxing it with the learned potential PET-OMat"}, "ground_state": {"method": "r²SCAN", "program": "our DFT code", "energy_above_hull_meV_per_atom": 26, "magnetic_order": "antiferromagnetic"}, "notes_on_the_results": {"notes": ["The highest energy at which Ba 5p holds most of the states is −10.63 eV, and the next band begins 4.70 eV above that.", "The remaining notes are on the crystal's structure and ground state.", "Without a U, the gap in r²SCAN of a compound with moments on an open d shell can be several times too narrow."]}, "run_times": {"this_property": ["Our DFT code, r²SCAN single point with density of states, 2 runs (20 atoms, 6×6×6 k-mesh, 1,210-point k-mesh for the density of states, spin-polarised): 2.9 to 3.2 min each on 16 vCPUs (AMD EPYC).", "Of these, the runs added for the analysis of the shells (methods run: r²SCAN) used 46 vCPU-minutes.", "Of these, the runs added for the analysis of the band edges (methods run: r²SCAN) used 51 vCPU-minutes.", "A calculation may also rest on runs that weren't added for it."]}}